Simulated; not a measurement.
{"title": "AsH₃(g) → AsH₂* + H*, at the two atoms of one dimer (bare Si and bare Si) on Si(001)-2×1, with one P atom in the nearest like top site that isn't bonded to the site", "sort": "dissociative adsorption", "process": "epitaxy on Si from the vapour, or its doping, pretreatment or contamination", "equation": "AsH₃(g) → AsH₂* + H*", "surface": "Si(001)-2×1, with one P atom in the nearest like top site that isn't bonded to the site: rows of dimers, eight to a cell. It is clean. The site is the two atoms of one dimer (Si and Si), which are bare. In the equation, * marks a group on the surface.", "molecules": ["arsine"], "series": [{"series": "dissociative adsorption, as a guest atom changes (reaction: AsH₃(g) → AsH₂* + H*; crystal: Si; face: (001)-2×1; cover of the other sites: none; at the two atoms of one dimer (bare Si and bare Si))", "what_changes": "a guest atom", "here": "with one P atom in the nearest like top site that isn't bonded to the site"}, {"series": "dissociative adsorption, as the reaction changes (crystal: Si; face: (001)-2×1; cover of the other sites: none; a guest atom: with one P atom in the nearest like top site that isn't bonded to the site; at the two atoms of one dimer (bare Si and bare Si))", "what_changes": "the reaction", "here": "AsH₃(g) → AsH₂* + H*"}], "method": {"slab": "The slab has 7 atomic layers, and was built at the bulk's r²SCAN+rVV10 lattice constants. Its lowest two layers are held, as is the underside's ending of H. The top's reconstruction and cover were chosen, and weren't tested against others. For this record DFT relaxed all but the 64 held atoms of the slab's 144 (Si₁₁₁PH₃₂), in a periodic cell of 15.37 by 15.37 Å at 90° (2.36 nm²) that is 27.5 Å high.", "dft": "Plane-wave PAW DFT in our DFT code, with a cutoff of 510 eV (around which the plane waves fade out), the single k-point (0.25, 0.25), Gaussian smearing of 0.02 eV and a dipole correction. Each gas is one molecule in a box, at the same cutoff. Structures were converged on r²SCAN+rVV10's own forces, to 0.03 eV/Å unless a doubt says otherwise, by our optimiser, in which a learned potential only chooses the next point. Each energy is then a single point with a search for lower electronic states, magnetic ones included. The values in HSE06-D3(BJ), rev-vdW-DF2 and RPBE are such single points on r²SCAN+rVV10's structures, and not those methods' own minima or saddles. RPBE has no dispersion term, so can put a state that dispersion binds, as it does a large adsorbed molecule, far too high.", "search": "Paths were searched with the potential PET-MAD (PET-MAD-S 1.6, learned from r²SCAN without spin), with D3(BJ) added. From 2 choices of reacting atoms it relaxed 215 poses with the bonds half made, tried to climb from 25 of them to saddles, and drove the bonds from 20 other starts, and found 22 paths, repeats included. Some of those tries were on this slab with its other bare atoms of group IV capped by H, since the potential can let them catch the fragments. A saddle from there was only a first guess on the bare slab. 2 of the lowest paths were then tried in DFT. The record gives one that runs downhill from the gas if there is one, and otherwise the lowest, preferring those without side reactions. Each saddle has a negative curvature in DFT, and was followed down on both sides. A lower path, or another reaction altogether, may exist. Any barrier between the gas and the path's start wasn't searched for in DFT.", "zero_point_terms": "They are harmonic, from the vibrations of 11 atoms at and around the reacting bonds, with all the others held. Each is for r²SCAN+rVV10's own states, and needn't suit a method whose value is between others.", "warnings": "The optimiser's points go through the program's interface for dynamics, which can warn of a trajectory's energy whenever the search jumps to an unrelated structure. A real change of electronic state at a given structure shows against its single point, and is then listed as a doubt."}, "known_errors": ["This sort of step missed our check against measurements. Against 3 measured activation energies of hydrides' and HCl's sticking on Si(001) and Ge(001), with zero-point terms added and the lowest of our mechanisms for each, r²SCAN+rVV10 was off by 0.33 eV on average (98% of their mean size), and too low in each. On the same structures the error was 0.26 eV (77%) in HSE06-D3(BJ), 0.21 eV (62%) in rev-vdW-DF2, 0.19 eV (57%) in RPBE. An apparent activation energy of sticking is only a rough measure of the saddle's energy from the gas.", "In 94 random steps of this kind, a second search with two to four times the tries found a path more than 0.1 eV lower, or one with no barrier, in 6, where barriers averaged 1.0 eV. Six slower ones hadn't ended, and neither search can find a mechanism that wasn't among its routes.", "On our structures, mostly of non-metals, VASP's single points repeated 133 of r²SCAN+rVV10's barriers to 0.008 eV on average (1% of their mean size), and 159 reaction energies to 0.012 eV (1%). A finer k-mesh moved such values by under 0.01 eV on average (under 1%), and by 0.17 eV at most.", "Energies are electronic ones, extrapolated to no smearing, with no zero-point, thermal or entropy terms and no spin–orbit coupling. They hold for this slab and coverage, and the slab's size wasn't varied for this case."], "doubts": ["Some of these results are doubtful; see the notes after them."], "reacting_bonds": {"site_and_mechanism": "AsH₂ goes to a surface Si atom and H to the other", "bonds_to_form": ["As145–Si12", "H146–Si11"], "bonds_to_break": ["As145–H146"]}, "outcome": "One saddle was found on the path.", "values": [{"quantity": "barrier", "definition": "The energy of the saddle less that of the adsorbed complex. The path itself starts 0.10 eV above the latter, and no barrier between those two was calculated.", "eV": {"r²SCAN+rVV10": 0.64, "HSE06-D3(BJ)": 0.69, "rev-vdW-DF2": 0.6, "RPBE": 0.57}, "agreement": "The slab's 3 methods with dispersion span 0.09 eV, or 14% of r²SCAN+rVV10's value.", "zero_point_term_to_add_eV": {"r²SCAN+rVV10": -0.08}}, {"quantity": "saddle's energy from the gas", "definition": "The energy of the saddle less that of the reactants apart. It's negative where the saddle lies below the gas's level.", "eV": {"r²SCAN+rVV10": -0.39, "HSE06-D3(BJ)": -0.52, "rev-vdW-DF2": -0.27, "RPBE": 0.12}, "agreement": "The slab's 3 methods with dispersion agree on the sign, and span 0.25 eV, or 64% of r²SCAN+rVV10's value. RPBE, without dispersion, has the opposite sign to r²SCAN+rVV10.", "zero_point_term_to_add_eV": {"r²SCAN+rVV10": -0.01}}, {"quantity": "reverse barrier", "definition": "The energy of the saddle less that of the path's end.", "eV": {"r²SCAN+rVV10": 2.18, "HSE06-D3(BJ)": 2.14, "rev-vdW-DF2": 2.06, "RPBE": 2.05}, "agreement": "The slab's 3 methods with dispersion span 0.12 eV, or 6% of r²SCAN+rVV10's value.", "zero_point_term_to_add_eV": {"r²SCAN+rVV10": -0.08}}, {"quantity": "adsorption energy", "definition": "The energy of the adsorbed complex less that of the reactants apart. It's negative where the gas binds, before it reacts. Only places near the reacting sites were searched.", "eV": {"r²SCAN+rVV10": -1.03, "HSE06-D3(BJ)": -1.21, "rev-vdW-DF2": -0.87, "RPBE": -0.46}, "agreement": "The slab's 3 methods with dispersion agree on the sign, and span 0.34 eV, or 33% of r²SCAN+rVV10's value. RPBE, without dispersion, has the same sign as r²SCAN+rVV10.", "zero_point_term_to_add_eV": {"r²SCAN+rVV10": 0.07}}, {"quantity": "reaction energy", "definition": "The energy of the path's end less that of the reactants apart. It's negative where the step releases energy. The product is the minimum in which this path ends, and may not be the lowest.", "eV": {"r²SCAN+rVV10": -2.57, "HSE06-D3(BJ)": -2.66, "rev-vdW-DF2": -2.33, "RPBE": -1.94}, "agreement": "The slab's 3 methods with dispersion agree on the sign, and span 0.33 eV, or 13% of r²SCAN+rVV10's value. RPBE, without dispersion, has the same sign as r²SCAN+rVV10.", "zero_point_term_to_add_eV": {"r²SCAN+rVV10": 0.07}}], "rate_constants": {"about": "log₁₀ of rates in s⁻¹ over one saddle at one site, by harmonic transition-state theory. Each takes its method's energies, and r²SCAN+rVV10's quantum vibrations of the atoms that the zero-point terms cover, with those under 50 cm⁻¹ raised to that. The spread is that of the methods with dispersion. It isn't the whole error, since tunnelling, other paths, anharmonic motion and the other atoms' entropy are left out. None is given where a barrier is too low for the theory, or from a molecule that the method binds by under 3kT. They haven't been checked against measurements, and aren't rates of growth or etching.", "tables": [{"of": "From the gas over the saddle. It's for a free site and an ideal gas at 1 Torr, and holds while adsorbed molecules mostly desorb again. None is given where they would mostly fill the site.", "rates": [{"celsius": 400, "log10_per_second": {"r²SCAN+rVV10": null, "HSE06-D3(BJ)": null, "rev-vdW-DF2": 4.0, "RPBE": 1.1}}, {"celsius": 600, "log10_per_second": {"r²SCAN+rVV10": 4.4, "HSE06-D3(BJ)": null, "rev-vdW-DF2": 3.7, "RPBE": 1.4}}, {"celsius": 800, "log10_per_second": {"r²SCAN+rVV10": 4.1, "HSE06-D3(BJ)": null, "rev-vdW-DF2": 3.5, "RPBE": 1.7}}, {"celsius": 1000, "log10_per_second": {"r²SCAN+rVV10": 3.9, "HSE06-D3(BJ)": 4.4, "rev-vdW-DF2": 3.4, "RPBE": 1.9}, "spread_in_decades": 1.0}]}, {"of": "From the adsorbed complex over the saddle. The molecule can desorb instead, so this doesn't rank gases by how readily they react.", "rates": [{"celsius": 400, "log10_per_second": {"r²SCAN+rVV10": 8.3, "HSE06-D3(BJ)": 7.9, "rev-vdW-DF2": 8.5, "RPBE": 8.8}, "spread_in_decades": 0.6}, {"celsius": 600, "log10_per_second": {"r²SCAN+rVV10": 9.3, "HSE06-D3(BJ)": 9.0, "rev-vdW-DF2": 9.5, "RPBE": 9.7}, "spread_in_decades": 0.5}, {"celsius": 800, "log10_per_second": {"r²SCAN+rVV10": 9.9, "HSE06-D3(BJ)": 9.7, "rev-vdW-DF2": 10.1, "RPBE": 10.2}, "spread_in_decades": 0.4}, {"celsius": 1000, "log10_per_second": {"r²SCAN+rVV10": 10.3, "HSE06-D3(BJ)": 10.1, "rev-vdW-DF2": 10.5, "RPBE": 10.6}, "spread_in_decades": 0.4}]}, {"of": "Backwards from the path's end over the saddle.", "rates": [{"celsius": 400, "log10_per_second": {"r²SCAN+rVV10": -2.9, "HSE06-D3(BJ)": -2.6, "rev-vdW-DF2": -2.0, "RPBE": -1.9}, "spread_in_decades": 0.9}, {"celsius": 600, "log10_per_second": {"r²SCAN+rVV10": 0.8, "HSE06-D3(BJ)": 1.1, "rev-vdW-DF2": 1.5, "RPBE": 1.5}, "spread_in_decades": 0.7}, {"celsius": 800, "log10_per_second": {"r²SCAN+rVV10": 3.1, "HSE06-D3(BJ)": 3.3, "rev-vdW-DF2": 3.7, "RPBE": 3.7}, "spread_in_decades": 0.6}, {"celsius": 1000, "log10_per_second": {"r²SCAN+rVV10": 4.7, "HSE06-D3(BJ)": 4.9, "rev-vdW-DF2": 5.2, "RPBE": 5.2}, "spread_in_decades": 0.5}]}]}, "notes": ["HSE06-D3(BJ)'s values are less sure, since the program warned of the surface before the step, the saddle, the path's end and the adsorbed complex (dispersion reference change)."], "states": {"about": "All of these are r²SCAN+rVV10's, unless a key names another method. An atom's number is its place in the cell, and a bonded neighbour is any atom within about 1.3 times the sum of the covalent radii, which at a saddle can be a mere contact. Energies count from the surface before the step, with any arriving gas far away. An imaginary wavenumber is from DFT's curvature along a direction that the optimiser's model gave, so its size is a lower limit. Stiff vibrations are the harmonic ones above 1300 cm⁻¹, of the atoms around the reacting bonds alone. Bader's charges are left out where their basins were doubtful, and on a slab with covalent bonds between like atoms, where their signs can mislead. Löwdin's are on another scale, and are too positive by the electrons that their orbitals miss, as their mean shows. Atoms' moments are Hirshfeld's. A slab's gap and edges are those of the whole thin slab at its k-points, surface states and underside included, so they aren't the material's own. Those points omit Γ, so they can overstate even the slab's gap, and serve only to compare states. Where a molecule has no bound empty level, its LUMO is a state of its box. The dipole is the whole cell's, and is positive where its positive end is on top.", "in_order": [{"state": "the surface before the step", "is": "a minimum", "bonded_neighbours_Å": {"Si11": "Si12 2.31, Si27 2.39, Si23 2.40", "Si12": "Si11 2.31, Si24 2.32, Si28 2.33"}, "loewdin_charges_e": {"Si11": -0.13, "Si12": 0.22, "mean of all atoms": 0.04}, "moments_muB": {"cell": 1.0, "Si8": 0.55}, "gap_eV": {"r²SCAN+rVV10": 0.59, "HSE06-D3(BJ)": 0.95}, "band_edges_from_the_vacuum_eV": {"r²SCAN+rVV10": {"highest_filled": -5.33, "lowest_empty": -4.73}, "HSE06-D3(BJ)": {"highest_filled": -5.48, "lowest_empty": -4.53}}, "dipole_e_Å": -0.34}, {"state": "the arriving gas", "is": "a molecule of AsH₃", "lengths_Å": {"As145–H146": 1.52}, "stiff_vibrations_per_cm": [2189, 2204, 2204], "bonded_neighbours_Å": {"As145": "H148 1.52, H147 1.52, H146 1.52", "H146": "As145 1.52"}, "loewdin_charges_e": {"As145": 0.09, "H146": 0.03, "mean of all atoms": 0.04}, "homo_lumo_gap_eV": {"r²SCAN+rVV10": 6.79, "HSE06-D3(BJ)": 6.85}}, {"state": "the adsorbed complex", "is": "a minimum off the path, the lowest that was found with the gas whole, which may lie at another site", "energy_eV": -1.03, "lengths_Å": {"As145–H146": 1.51, "As145–Si15": 2.42, "As145–Si27": 3.72}, "stiff_vibrations_per_cm": [2137, 2263, 2281], "bonded_neighbours_Å": {"Si15": "Si31 2.37, Si27 2.37, Si16 2.42, As145 2.42", "Si27": "Si43 2.35, Si15 2.37, Si42 2.38, Si11 2.39", "As145": "H147 1.50, H148 1.50, H146 1.51, Si15 2.42", "H146": "As145 1.51"}, "loewdin_charges_e": {"Si15": 0.12, "Si27": 0.04, "As145": 0.44, "H146": 0.06, "mean of all atoms": 0.04}, "moments_muB": {"cell": 1.0, "Si8": 0.55}, "gap_eV": {"r²SCAN+rVV10": 0.57, "HSE06-D3(BJ)": 0.93}, "dipole_e_Å": 0.18, "other_bonds_since_the_reactants": "Si15–As145 formed"}, {"state": "the path's start", "is": "a minimum", "energy_eV": -0.92, "lengths_Å": {"As145–Si12": 2.42, "H146–Si11": 4.33, "As145–H146": 1.5}}, {"state": "the saddle", "is": "a saddle", "energy_eV": -0.39, "lengths_Å": {"As145–Si12": 2.4, "H146–Si11": 2.19, "As145–H146": 1.63}, "angles_deg": {"H146–As145–Si12": 86, "As145–H146–Si11": 113}, "imaginary_wavenumber_per_cm": 829, "stiff_vibrations_per_cm": [1532, 2074, 2251], "bonded_neighbours_Å": {"Si11": "Si27 2.39, Si23 2.39, Si12 2.41", "Si12": "Si24 2.34, Si28 2.34, Si11 2.41, As145 2.40", "As145": "H148 1.50, H147 1.52, H146 1.63, Si12 2.40", "H146": "As145 1.63"}, "loewdin_charges_e": {"Si11": -0.17, "Si12": 0.1, "As145": 0.31, "H146": 0.07, "mean of all atoms": 0.04}, "moments_muB": {"cell": 1.0, "Si8": 0.56}, "gap_eV": {"r²SCAN+rVV10": 0.61, "HSE06-D3(BJ)": 0.98}, "dipole_e_Å": 0.11}, {"state": "the path's end", "is": "a minimum", "energy_eV": -2.57, "lengths_Å": {"As145–Si12": 2.38, "H146–Si11": 1.49, "As145–H146": 3.94}, "stiff_vibrations_per_cm": [2118, 2154, 2164], "bonded_neighbours_Å": {"Si11": "H146 1.49, Si27 2.37, Si23 2.38, Si12 2.41", "Si12": "Si24 2.35, Si28 2.36, Si11 2.41, As145 2.38", "As145": "H148 1.52, H147 1.53, Si12 2.38", "H146": "Si11 1.49"}, "loewdin_charges_e": {"Si11": 0.16, "Si12": 0.12, "As145": 0.03, "H146": -0.04, "mean of all atoms": 0.04}, "moments_muB": {"cell": 1.0, "Si8": 0.56}, "gap_eV": {"r²SCAN+rVV10": 0.6, "HSE06-D3(BJ)": 0.96}, "dipole_e_Å": -0.26}]}, "structures": {"about": "Positions in Å of the reacting groups and the atoms that hold them, with the vacuum along +z. The slab is periodic in its plane, so two bonded atoms may be printed a cell apart. The minima and saddles are r²SCAN+rVV10's.", "the path's start": "Si11 8.26 7.61 15.31; Si12 10.60 7.70 14.76; Si23 7.86 5.77 13.79; Si24 11.39 5.75 13.71; Si27 7.79 9.45 13.83; Si28 11.39 9.70 13.77; As145 11.87 7.71 16.83; H146 11.64 6.60 17.82; H147 13.37 7.67 16.66; H148 11.69 8.91 17.71", "the saddle": "Si11 8.32 7.61 15.17; Si12 10.70 7.70 14.78; Si23 7.84 5.73 13.77; Si24 11.41 5.74 13.73; Si27 7.77 9.50 13.81; Si28 11.41 9.71 13.80; As145 10.82 7.55 17.18; H146 9.23 7.21 17.13; H147 11.95 6.99 18.03; H148 10.77 8.96 17.68", "the path's end": "Si11 8.44 7.63 14.99; Si12 10.84 7.70 14.99; Si23 7.84 5.69 13.75; Si24 11.40 5.79 13.74; Si27 7.79 9.55 13.76; Si28 11.40 9.65 13.80; As145 11.73 7.50 17.19; H146 7.88 7.65 16.38; H147 13.15 7.64 16.66; H148 11.62 8.99 17.44"}, "notes_on_the_results": {"doubts": ["In the adsorbed complex the molecule is bonded to Si15, outside the named site. So a value that counts from or to that complex isn't this site's own."]}, "run_times": ["relaxations with the learned potential PET-MAD and D3(BJ) (144 atoms): 66 s on 8 vCPUs (AMD EPYC).", "r²SCAN+rVV10 relaxation in our DFT code, with the learned potential PET-MAD choosing the steps, 4 runs (144 to 148 atoms): 157 to 300 s each on 16 vCPUs (AMD EPYC).", "r²SCAN+rVV10 single point in our DFT code, with a search for lower electronic states, 7 runs (144 to 148 atoms): 109 to 393 s each on 16 vCPUs (AMD EPYC, Intel Xeon).", "search for the step's paths with the learned potential PET-MAD and D3(BJ), 2 runs (148 to 161 atoms): 2,774 to 3,422 s each on 16 vCPUs (AMD EPYC).", "r²SCAN+rVV10 relaxation of a molecule in our DFT code, with the learned potential PET-MAD choosing the steps (4 atoms): 14 s on 8 vCPUs (AMD EPYC).", "r²SCAN+rVV10 single point of a molecule in our DFT code, with a search for lower electronic states (4 atoms): 15 s on 8 vCPUs (AMD EPYC).", "r²SCAN+rVV10 search for saddles and their ends in our DFT code, with the learned potential PET-MAD choosing the steps (148 atoms): 2,437 s on 16 vCPUs (AMD EPYC).", "rev-vdW-DF2 single point of a molecule in our DFT code, with a search for lower electronic states (4 atoms): 11 s on 8 vCPUs (AMD EPYC).", "RPBE single point of a molecule in our DFT code, with a search for lower electronic states (4 atoms): 7 s on 8 vCPUs (AMD EPYC).", "HSE06-D3(BJ) single point of a molecule in our DFT code, with a search for lower electronic states (4 atoms): 12 s on 8 vCPUs (AMD EPYC).", "rev-vdW-DF2 single point in our DFT code, with a search for lower electronic states (144 atoms): 126 s on 16 vCPUs (AMD EPYC).", "RPBE single point in our DFT code, with a search for lower electronic states (144 atoms): 90 s on 16 vCPUs (AMD EPYC).", "HSE06-D3(BJ) single point in our DFT code, with a search for lower electronic states (144 atoms): 18 s on one H200.", "rev-vdW-DF2 single points on 3 structures in our DFT code, with a search for lower electronic states (148 atoms): 312 s on 16 vCPUs (AMD EPYC).", "RPBE single points on 3 structures in our DFT code, with a search for lower electronic states (148 atoms): 336 s on 16 vCPUs (AMD EPYC).", "HSE06-D3(BJ) single points on 3 structures in our DFT code, with a search for lower electronic states (148 atoms): 68 s on one H200.", "r²SCAN+rVV10 force constants by finite differences in our DFT code, 4 runs (144 to 148 atoms): 955 to 2,783 s each on 16 vCPUs (AMD EPYC, Intel Xeon).", "r²SCAN+rVV10 force constants by finite differences in our DFT code (4 atoms): 38 s on 8 vCPUs (AMD EPYC)."]}